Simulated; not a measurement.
{"material": "amorphous Fe₅₈Co₂₈Zr₁₄", "nominal_atomic_percent": {"Co": 28.0, "Fe": 58.0, "Zr": 14.0}, "how_its_cells_were_made": "The learned potential PET-OMat-S 1.0 cooled 4 melts of about 100 atoms (starting temperature 1500 to 1900 K) at 12 to 15 K/ps, with its pressure corrected to DFT's, to 45% of their starting temperature, and then to 300 K in a few ps. VASP, in r²SCAN at one k-point, with collinear spin from a ferromagnetic start, then relaxed each glass's atoms and volume at 0 K. So fast a quench leaves more disorder than a real glass has, and the composition may really crystallise or unmix.", "cell": "Number 2 of 4. One cell's values scatter about the glass's.", "atoms_in_the_cell": {"Co": 28, "Fe": 58, "Zr": 14}, "structure": {"method": "A learned potential's quench, relaxed in r²SCAN by VASP.", "cubic_cell_side_angstrom": 10.946, "positions_angstrom": {"Co": [[6.68, 10.36, 8.1], [10.56, 0.23, 2.24], [5.03, 3.74, 6.61], [6.13, 6.08, 6.6], [9.03, 4.88, 2.84], [10.69, 4.12, 0.79], [5.4, 3.31, 4.14], [8.15, 5.87, 0.72], [1.26, 5.42, 5.55], [7.01, 8.3, 6.09], [2.75, 6.69, 4.57], [3.78, 7.74, 0.9], [0.63, 1.68, 4.18], [5.27, 5.32, 8.61], [5.39, 2.92, 8.83], [2.03, 5.72, 0.88], [9.36, 9.75, 0.83], [6.66, 4.28, 10.3], [2.92, 1.85, 3.67], [8.6, 9.94, 3.24], [4.44, 2.88, 0.02], [7.67, 6.18, 9.07], [7.61, 8.28, 10.69], [0.65, 3.45, 9.04], [3.45, 4.4, 4.53], [1.73, 7.34, 2.63], [9.13, 1.17, 4.2], [4.1, 9.81, 8.2]], "Fe": [[8.35, 10.38, 5.79], [2.0, 3.41, 0.09], [5.33, 0.49, 9.86], [6.78, 0.51, 3.98], [1.36, 5.5, 7.77], [7.75, 10.67, 10.25], [9.1, 4.28, 9.91], [10.36, 1.21, 6.21], [1.75, 9.74, 8.76], [3.74, 5.9, 2.5], [6.54, 1.9, 0.4], [10.59, 6.34, 1.59], [1.28, 1.89, 1.81], [0.38, 7.68, 8.64], [4.51, 10.63, 3.86], [5.9, 6.65, 10.6], [7.12, 4.51, 5.12], [3.33, 9.86, 10.77], [4.73, 1.1, 7.54], [7.52, 4.25, 7.75], [10.33, 9.85, 9.61], [8.2, 0.93, 1.85], [3.48, 1.04, 1.06], [10.76, 10.4, 4.56], [1.12, 8.44, 4.79], [10.68, 8.67, 2.76], [4.1, 5.14, 0.07], [6.07, 7.32, 2.0], [5.46, 9.02, 10.14], [10.84, 9.67, 6.95], [9.28, 8.38, 4.93], [2.02, 7.93, 6.93], [3.61, 5.7, 6.72], [6.53, 8.86, 3.94], [7.57, 2.08, 9.21], [3.53, 3.48, 2.09], [8.47, 7.83, 2.07], [7.7, 2.84, 3.44], [4.51, 1.62, 5.31], [9.88, 5.59, 8.14], [8.28, 3.35, 1.05], [4.09, 8.26, 3.17], [5.72, 10.49, 5.98], [10.72, 7.04, 6.4], [7.64, 6.58, 3.98], [9.6, 2.81, 7.98], [0.42, 0.91, 8.31], [10.41, 6.51, 4.02], [9.62, 7.13, 10.34], [1.17, 0.07, 0.06], [10.02, 2.63, 2.58], [5.94, 7.79, 8.25], [5.25, 6.06, 4.44], [8.99, 0.32, 8.1], [8.43, 6.28, 6.26], [0.6, 5.61, 10.04], [5.34, 1.73, 2.48], [3.17, 4.22, 8.89]], "Zr": [[7.23, 1.91, 6.36], [2.14, 10.21, 2.69], [8.69, 8.43, 8.01], [6.13, 4.62, 2.0], [10.0, 1.62, 10.64], [1.16, 4.4, 3.13], [5.93, 10.07, 1.52], [2.32, 10.86, 6.07], [2.79, 1.35, 9.28], [1.06, 8.31, 0.25], [4.34, 8.33, 5.89], [2.04, 3.04, 6.42], [9.82, 3.96, 5.47], [3.29, 7.2, 9.23]]}}, "density": {"method": "The volume that VASP's r²SCAN gave after the learned potential's quench.", "known_error": "Against 31 measured amorphous metals it was 3% high on average, and its root-mean-square error in a change was 9%.", "g_per_cm3": 7.81}}